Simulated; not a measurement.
{"material": "an amorphous solid of 75.0% PbO, 25.0% Ga₂O₃ by moles", "nominal_atomic_percent": {"Ga": 18.18, "O": 54.55, "Pb": 27.27}, "how_its_cells_were_made": "The learned potential PET-MAD-S 1.6 cooled 6 melts of about 99 atoms (starting temperature 3300 to 3900 K) at 73 to 85 K/ps, with its pressure corrected to DFT's, to 45% of their starting temperature, and then to 300 K in a few ps. VASP, in r²SCAN+rVV10 without spin, then relaxed each glass's atoms and volume at 0 K. Springs kept the hot anions from pairing. So fast a quench leaves more disorder than a real glass has, and the composition may really crystallise or unmix.", "cell": "Number 3 of 6. One cell's values scatter about the glass's.", "atoms_in_the_cell": {"Ga": 18, "O": 54, "Pb": 27}, "structure": {"method": "A learned potential's quench, last relaxed in r²SCAN+rVV10 by our DFT code.", "cubic_cell_side_angstrom": 11.925, "positions_angstrom": {"Ga": [[7.78, 9.13, 11.56], [9.46, 9.93, 2.33], [7.74, 6.72, 5.47], [7.3, 3.12, 11.37], [4.59, 2.22, 10.09], [9.28, 4.11, 4.25], [10.48, 7.05, 3.49], [4.91, 6.32, 6.51], [0.79, 2.16, 7.54], [4.99, 8.0, 11.71], [0.18, 10.43, 11.25], [6.12, 10.38, 2.05], [1.63, 1.0, 2.74], [1.92, 11.33, 8.69], [6.85, 0.17, 11.3], [1.76, 7.87, 11.78], [6.11, 3.92, 4.68], [3.68, 3.55, 7.14]], "O": [[10.38, 6.47, 1.71], [5.85, 3.49, 10.32], [9.14, 4.6, 8.27], [3.36, 8.6, 0.32], [11.49, 4.98, 11.01], [3.37, 1.81, 11.36], [9.09, 1.61, 7.6], [4.18, 2.17, 8.3], [8.47, 7.81, 6.72], [1.85, 10.74, 10.46], [8.3, 4.66, 11.21], [5.48, 0.52, 10.09], [0.02, 0.97, 6.37], [10.91, 9.72, 9.97], [4.77, 3.21, 5.71], [10.65, 3.54, 5.36], [2.85, 2.31, 3.29], [7.84, 10.72, 10.65], [5.27, 8.63, 10.0], [0.38, 8.96, 0.43], [3.64, 10.91, 8.13], [0.91, 10.25, 7.62], [2.09, 2.9, 6.44], [3.82, 5.31, 7.58], [9.2, 3.72, 2.5], [6.46, 5.46, 5.94], [6.16, 0.07, 1.09], [6.73, 3.2, 1.17], [1.7, 0.28, 1.06], [9.79, 8.74, 3.76], [4.61, 10.07, 3.05], [7.74, 10.46, 2.92], [1.34, 7.5, 9.95], [11.27, 0.14, 11.37], [0.1, 1.94, 3.12], [3.99, 7.03, 5.01], [5.65, 2.32, 3.45], [1.7, 6.12, 0.42], [5.77, 4.99, 3.22], [8.04, 7.82, 10.3], [9.24, 9.05, 0.74], [5.36, 7.92, 7.31], [6.27, 9.07, 0.72], [11.91, 3.63, 8.31], [10.67, 11.24, 2.52], [9.17, 5.98, 4.46], [1.36, 1.13, 8.98], [1.97, 11.58, 3.96], [6.81, 7.95, 4.4], [7.83, 3.3, 5.1], [0.28, 6.67, 3.93], [8.12, 1.49, 11.14], [5.58, 6.29, 11.87], [2.19, 9.12, 4.97]], "Pb": [[1.63, 5.24, 10.19], [4.57, 3.63, 1.75], [9.89, 1.31, 5.62], [0.05, 4.92, 1.34], [1.05, 3.58, 4.38], [1.12, 1.81, 11.2], [0.35, 10.79, 5.39], [3.59, 8.56, 8.65], [4.42, 9.46, 5.35], [10.45, 7.53, 11.47], [10.19, 3.47, 9.96], [10.85, 5.15, 7.03], [11.77, 8.48, 8.41], [7.57, 3.19, 7.55], [4.14, 1.26, 4.72], [3.59, 11.42, 11.87], [10.54, 1.21, 1.54], [5.38, 0.24, 7.86], [7.5, 1.6, 2.53], [8.02, 5.4, 1.52], [2.23, 9.7, 2.7], [5.19, 7.12, 3.01], [6.63, 5.85, 9.97], [9.7, 11.85, 9.64], [8.18, 9.64, 5.1], [1.68, 7.08, 5.58], [7.22, 8.89, 8.41]]}}, "density": {"method": "The volume that VASP's r²SCAN+rVV10 gave after the learned potential's quench.", "known_error": "It was 4% from the measured density (root mean square) in 45 oxide glasses and dense films.", "g_per_cm3": 7.55}, "thermal_conductivity": {"method": "Calculated by the harmonic theory of Allen and Feldman, in r²SCAN+rVV10 without spin, by our plane-wave PAW DFT code. That relaxed the cell's atoms again at its volume, to 0.003 eV/Å, and found its force constants by perturbation theory, at 500 eV and Γ. They were interpolated to 4×4×4 wavevectors, with the long-ranged forces of the Born charges. A mode's diffusivity sums its couplings to the others by the heat flux, and we gave that sum's delta function a Gaussian's standard deviation of 0.76 meV, which is four spacings of the lower half of the modes. The modes have Bose–Einstein statistics, and the structure is frozen at every temperature. Anharmonicity, the long free paths of sound waves, any electrons' heat and a film's interfaces are left out.", "known_error": "It usually reads low, and it failed its check on films. For about 55 bulk oxide glasses at room temperature, it gave a median 0.8 of the measured value, and 0.65 to 1.1 for eight in ten. About a quarter of those were measured as diffusivities, which we multiplied by our own heat capacities. For 19 oxide and nitride films the median was 0.8 too, but that range was 0.5 to 1.6, and it predicted the changes between one laboratory's films no better than assuming none. In–Zn and In–Ga–Zn oxides read 0.45 to 0.75, and no oxide of Hf or Zr could be checked. Other temperatures are nearly unchecked, and the cold values can be much lower still, as Si₃N₄'s was at 100 K.", "at_300_k_w_per_m_k": 0.368, "along_x_y_and_z_at_300_k_w_per_m_k": [0.379, 0.346, 0.378], "by_temperature_w_per_m_k": {"100 K": 0.23, "150 K": 0.287, "200 K": 0.325, "250 K": 0.35, "300 K": 0.368, "400 K": 0.388, "500 K": 0.4, "600 K": 0.406}}, "dielectric_response": {"method": "Perturbation theory in r²SCAN+rVV10 by our DFT code, on a shifted 2×2×2 mesh, with the ions' part from the harmonic modes at Γ. One soft mode can dominate that part in a cell.", "known_error": "These weren't themselves checked against measurements. In 356 oxide cells both constants were a median 2% above those of a method in VASP, whose static constant erred by about 25% against measured oxides. That one was 1.6 to 1.8 times too high for five of nine films with much La or Zr, and only 0.4 to 0.6 of the four highest measured constants, those of Nb₂O₅, SrTa₂O₆, LaLuO₃ and a bismuth borate.", "electronic_dielectric_constant": 4.81, "static_dielectric_constant": 17.4, "mean_born_charges_e": {"Ga": 2.89, "O": -2.38, "Pb": 2.82}}, "run_times": ["r²SCAN+rVV10 relaxation, perturbation theory with a field and Allen–Feldman sums in our DFT code (99 atoms): 754 s on 16 vCPUs (AMD EPYC)."]}